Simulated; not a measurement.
{"material": "amorphous SiO₂/largely crystalline HfO₂ with an oxide layer of 75% Zr and 25% Gd", "family": "dipole layers between amorphous silica and largely crystalline hafnia", "design": {"dopant": "Gd", "codopant": "Zr", "share": 75}, "added_cations_1e14_per_cm2": {"Gd": 1.81, "Zr": 5.44}, "method": "Learned potentials made this structure. NEP89 quenched the two films, and PET-MAD relaxed them, and then, with every mass set to 25 u, melted the middle of the stack at 5000 K, held it at 3200 K for 4.5 ps, cooled it to 1400 K in 9 ps and then to 100 K, and relaxed it. r²SCAN in VASP at 420 eV (PAW, Γ point, dipole correction) then relaxed it for up to 12 steps, towards 0.12 eV/Å. Atoms tagged 0 stayed where the potentials put them, and those tagged 2 moved as one body. A threshold shift is the vacuum step of a blank, which is the same stack with a layer of HfO₂, less this stack's. The learned potential is poor for open 4f shells, so it melted Y in place of Gd, and only the DFT relaxation tells the two apart. There Gd is trivalent, with its 4f electrons held in the core, so their levels are left out of the gap. Our DFT code has no PAW file of Eu, Gd or Yb with 4f in the core, so VASP calculated these cells. The undoped ones are our DFT code's.", "check_against_measurements": "This method missed its check: for six elements, differences between mean shifts were 0.32 V off, where 0.25 was allowed and predicting no change gives 0.44. That supports a large change's direction, and not its size. The other quantities are unchecked. Measured with Gd alone, in other stacks: about −0.35 V from a cap of unknown dose, though +0.11 V without the gate's silicon overlayer (Caraveo-Frescas et al., Applied Physics Letters, 2012). No measured shift was compared for Zr.", "limits": "There is no silicon channel, gate metal or fixed charge, and the layer was put at the interface by hand. The potentials have no explicit long-range electrostatics. PET-MAD's energies favour large dipoles more than r²SCAN's do, so it probably exaggerates differences between layers. The slab's free faces can set its gap. The melt's height is fixed by an assumed volume for each oxide, which the added thickness mostly repeats.", "note": "This is one small glass. Its step scatters from glass to glass by 0.6 to 1.2 V, depending on the layer, so only the mean of many is a prediction. A state's shares are of its weight inside VASP's PAW spheres, and another division would give other shares.", "zero_of_the_shifts": "The blank only adds HfO₂ to HfO₂, which should shift nothing, yet its vacuum step lies 0.26 ± 0.05 V from that of the stack with no layer, for an unknown cause. So the zero of these shifts is unsure by about that much, and those from the blank were mostly more negative than the measured ones. This layer's mean shift is negative from the blank and positive from the stack with no layer, so the calculation doesn't show which way it moves a threshold.", "threshold_shift_of_all_cells_V": {"mean": -0.094, "standard_error": 0.072, "cells": 128, "mean_from_the_stack_with_no_layer": 0.171}, "r2SCAN": {"vacuum_step_hafnia_less_silica_eV": -1.897, "slab_gap_eV": 4.41, "highest_filled_state_shares": {"Si": 0.0, "O": 0.94, "Hf": 0.03, "Zr": 0.03, "Gd": 0.0}, "lowest_empty_state_shares": {"Si": 0.0, "O": 0.15, "Hf": 0.84, "Zr": 0.01, "Gd": 0.0}, "threshold_shift_V": -0.035, "largest_force_left_eV_per_angstrom": 0.106, "dopants": {"Gd": {"effective_coordination_number": 5.66, "oxygen_bond_angstrom": 2.294, "share_of_its_oxygens_on_Si": 0.25, "share_of_its_oxygens_on_Hf": 0.67}, "Zr": {"effective_coordination_number": 5.7, "oxygen_bond_angstrom": 2.102, "share_of_its_oxygens_on_Si": 0.26, "share_of_its_oxygens_on_Hf": 0.7}}, "Si_O_Si_bridges": 43, "oxygens_on_one_Si": 10, "O_O_bonds": 0}, "structure_from_the_learned_potentials": {"cell_angstrom": [10.5, 10.5, 29.0], "elements": "Si O O O O Si Si O O O Si O Si O O Si Si O Si Si O O O O O O O Si O O Si O O O O O O O Si O Si Si O O Si O Si O O O O Si O O O O Si O O O Si O O Si O O Si O O Si Si Si O Hf Hf O O O O O O O O Hf O Hf O O O O O Hf O Hf O Hf O O O O O Hf Hf O O Hf Hf O O O O O Hf Hf O O O O Hf Hf O O O O Hf Hf O O O O Hf Hf O O Hf Hf O Hf Hf O O O Hf O O O O O O O Zr Zr O O O O Zr Gd Zr O O O Zr O Zr O Gd", "tags": "00000101101101110010101010110010110000110110010101101101111000011010010022122212111111222121212112212111221211122211112212211211122222211221221111111111111111111111111", "positions_angstrom": [[2.89, 8.423, 5.683], [7.888, 6.806, 6.031], [8.286, 2.009, 7.01], [9.665, 8.575, 5.535], [4.387, 8.602, 5.108], [8.41, 5.074, 12.706], [6.776, 9.222, 8.565], [4.097, 3.133, 9.71], [1.9, 3.278, 13.608], [8.072, 8.752, 7.701], [10.444, 9.532, 13.184], [0.017, 6.394, 10.354], [1.938, 3.24, 6.75], [7.328, 10.413, 9.54], [7.116, 7.934, 11.887], [9.454, 5.257, 9.79], [1.843, 8.073, 8.224], [3.144, 2.26, 6.271], [5.701, 8.226, 11.154], [1.388, 6.0, 6.225], [6.384, 2.151, 10.338], [4.971, 0.527, 5.518], [6.865, 8.758, 18.13], [1.742, 9.541, 5.326], [8.373, 5.106, 11.036], [8.966, 5.626, 8.22], [6.067, 8.169, 9.575], [7.942, 7.834, 13.264], [0.643, 9.047, 7.683], [0.4, 2.81, 6.446], [10.338, 2.163, 9.875], [2.182, 4.626, 5.987], [2.077, 6.79, 12.102], [8.959, 6.566, 13.166], [7.006, 9.18, 5.273], [5.868, 2.868, 5.962], [1.496, 6.551, 7.756], [10.315, 5.756, 5.927], [1.044, 7.469, 11.035], [0.337, 8.702, 11.829], [8.16, 8.385, 6.106], [7.518, 1.057, 10.684], [6.874, 7.802, 14.491], [10.125, 0.452, 6.055], [8.85, 5.644, 6.596], [1.405, 1.96, 10.317], [0.329, 9.528, 6.145], [1.946, 8.11, 9.823], [4.987, 1.571, 8.022], [10.099, 3.764, 9.656], [3.934, 4.92, 12.9], [9.874, 1.693, 7.027], [9.062, 1.608, 10.723], [6.96, 5.004, 13.481], [2.157, 7.042, 5.248], [4.661, 7.014, 11.479], [3.59, 6.466, 12.546], [2.393, 4.053, 11.169], [0.748, 9.021, 14.504], [5.635, 9.435, 7.438], [4.702, 1.822, 6.429], [6.578, 3.609, 8.324], [3.113, 8.473, 7.3], [3.098, 3.525, 12.575], [7.15, 0.771, 12.232], [1.97, 3.516, 8.335], [2.47, 3.143, 9.839], [10.328, 1.296, 8.512], [8.047, 4.34, 6.132], [5.503, 2.652, 9.112], [7.188, 3.207, 6.854], [5.518, 9.542, 5.824], [3.511, 2.124, 22.065], [0.011, 0.654, 23.458], [2.061, 7.54, 18.462], [7.007, 2.124, 22.069], [5.256, 4.612, 23.834], [5.262, 7.053, 23.885], [3.856, 6.515, 19.416], [5.263, 9.861, 23.831], [8.808, 0.6, 19.395], [6.412, 0.374, 14.666], [10.339, 2.928, 18.364], [3.601, 10.216, 19.754], [5.326, 8.84, 20.24], [7.205, 4.536, 19.639], [0.008, 4.652, 21.877], [0.005, 7.375, 22.072], [0.016, 9.903, 21.873], [5.052, 8.753, 16.262], [1.764, 9.858, 23.828], [3.317, 8.582, 15.349], [3.508, 4.653, 21.879], [3.368, 4.685, 19.79], [0.009, 2.127, 22.071], [8.772, 1.742, 17.5], [6.873, 0.69, 17.58], [3.509, 7.373, 22.075], [8.757, 4.612, 23.833], [3.365, 3.643, 18.057], [7.013, 7.371, 22.066], [0.35, 3.611, 14.772], [10.487, 4.365, 19.712], [10.364, 0.629, 13.176], [1.763, 1.8, 23.881], [3.512, 0.654, 23.456], [1.732, 1.993, 18.153], [8.755, 7.056, 23.892], [9.085, 5.607, 18.972], [3.949, 7.083, 14.058], [7.329, 3.241, 18.091], [3.515, 9.898, 21.874], [7.009, 5.905, 23.461], [8.757, 3.242, 22.36], [5.266, 3.767, 20.006], [5.041, 9.611, 11.657], [3.636, 8.83, 18.369], [1.792, 3.361, 20.205], [7.008, 0.656, 23.46], [8.759, 8.492, 22.357], [1.786, 8.59, 16.677], [1.757, 4.608, 23.833], [8.763, 9.864, 23.825], [1.637, 2.84, 16.292], [10.4, 9.297, 16.375], [1.758, 8.489, 22.357], [8.668, 8.649, 20.189], [1.664, 0.677, 19.844], [1.475, 5.625, 18.973], [5.257, 1.805, 23.887], [5.258, 3.244, 22.36], [5.262, 8.49, 22.358], [1.753, 7.05, 23.887], [7.01, 9.901, 21.876], [0.004, 5.904, 23.463], [6.922, 10.138, 19.698], [8.748, 3.472, 20.363], [1.76, 3.242, 22.357], [3.506, 5.903, 23.464], [0.282, 0.444, 17.631], [8.757, 1.804, 23.887], [7.01, 4.649, 21.878], [0.029, 10.004, 19.709], [5.348, 0.892, 19.862], [6.716, 6.429, 19.217], [6.161, 6.263, 16.656], [1.075, 5.276, 15.436], [8.746, 8.13, 16.55], [3.467, 0.98, 18.051], [9.364, 3.883, 13.282], [5.188, 7.402, 18.101], [8.492, 7.458, 18.515], [4.524, 4.314, 15.461], [1.78, 8.636, 20.213], [3.354, 6.592, 16.902], [3.667, 10.095, 14.195], [2.806, 4.676, 16.308], [8.486, 1.294, 13.967], [5.692, 5.833, 14.824], [8.82, 0.131, 15.941], [9.269, 2.626, 15.713], [4.106, 2.242, 12.591], [7.003, 9.443, 16.047], [10.496, 8.354, 18.38], [5.052, 0.512, 13.084], [8.837, 9.172, 13.5], [5.303, 2.215, 18.107]]}, "structure_after_r2SCAN": {"cell_angstrom": [10.5, 10.5, 29.0], "elements": "Si O O O O Si Si O O O Si O Si O O Si Si O Si Si O O O O O O O Si O O Si O O O O O O O Si O Si Si O O Si O Si O O O O Si O O O O Si O O O Si O O Si O O Si O O Si Si Si O Hf Hf O O O O O O O O Hf O Hf O O O O O Hf O Hf O Hf O O O O O Hf Hf O O Hf Hf O O O O O Hf Hf O O O O Hf Hf O O O O Hf Hf O O O O Hf Hf O O Hf Hf O Hf Hf O O O Hf O O O O O O O Zr Zr O O O O Zr Gd Zr O O O Zr O Zr O Gd", "tags": "00000101101101110010101010110010110000110110010101101101111000011010010022122212111111222121212112212111221211122211112212211211122222211221221111111111111111111111111", "positions_angstrom": [[2.89, 8.423, 5.683], [7.888, 6.806, 6.031], [8.286, 2.009, 7.01], [9.665, 8.575, 5.535], [4.387, 8.602, 5.108], [8.572, 4.986, 12.624], [6.776, 9.222, 8.565], [4.085, 3.166, 9.716], [2.227, 3.668, 13.876], [8.072, 8.752, 7.701], [10.526, 9.472, 13.03], [0.1, 6.316, 10.299], [1.938, 3.24, 6.75], [7.311, 10.418, 9.529], [7.216, 7.882, 11.728], [9.505, 5.219, 9.74], [1.843, 8.073, 8.224], [3.144, 2.26, 6.271], [5.756, 8.177, 11.089], [1.388, 6.0, 6.225], [6.361, 2.159, 10.336], [4.971, 0.527, 5.518], [7.033, 8.37, 17.904], [1.742, 9.541, 5.326], [8.434, 5.033, 10.975], [8.966, 5.626, 8.22], [6.065, 8.142, 9.513], [8.046, 7.744, 13.092], [0.643, 9.047, 7.683], [0.4, 2.81, 6.446], [10.339, 2.133, 9.881], [2.182, 4.626, 5.987], [2.169, 6.676, 12.031], [9.09, 6.505, 13.022], [7.006, 9.18, 5.273], [5.868, 2.868, 5.962], [1.496, 6.551, 7.756], [10.315, 5.756, 5.927], [1.13, 7.373, 10.979], [0.392, 8.614, 11.709], [8.16, 8.385, 6.106], [7.491, 1.062, 10.663], [6.972, 7.63, 14.296], [10.125, 0.452, 6.055], [8.85, 5.644, 6.596], [1.411, 1.899, 10.294], [0.329, 9.528, 6.145], [2.026, 8.075, 9.808], [4.987, 1.571, 8.022], [10.146, 3.728, 9.614], [4.203, 4.841, 12.646], [9.874, 1.693, 7.027], [9.039, 1.611, 10.723], [7.138, 4.847, 13.393], [2.157, 7.042, 5.248], [4.725, 6.966, 11.348], [3.708, 6.379, 12.425], [2.341, 3.917, 11.264], [0.821, 8.937, 14.323], [5.635, 9.435, 7.438], [4.702, 1.822, 6.429], [6.578, 3.609, 8.324], [3.113, 8.473, 7.3], [3.227, 3.513, 12.601], [7.106, 0.725, 12.191], [1.97, 3.516, 8.335], [2.456, 3.113, 9.85], [10.328, 1.296, 8.512], [8.047, 4.34, 6.132], [5.489, 2.669, 9.108], [7.188, 3.207, 6.854], [5.518, 9.542, 5.824], [3.615, 1.66, 21.739], [0.114, 0.19, 23.132], [2.136, 7.048, 18.155], [7.111, 1.659, 21.744], [5.36, 4.147, 23.509], [5.366, 6.588, 23.56], [3.943, 6.093, 19.127], [5.367, 9.396, 23.505], [8.935, 0.166, 19.146], [6.47, 0.181, 14.623], [10.457, 2.473, 18.12], [3.674, 9.757, 19.435], [5.39, 8.377, 19.882], [7.308, 4.139, 19.365], [0.112, 4.187, 21.552], [0.109, 6.911, 21.747], [0.12, 9.438, 21.548], [5.266, 8.332, 16.111], [1.867, 9.394, 23.503], [3.475, 8.313, 15.345], [3.612, 4.188, 21.553], [3.45, 4.265, 19.482], [0.113, 1.662, 21.746], [8.844, 1.385, 17.339], [6.984, 0.287, 17.432], [3.613, 6.908, 21.749], [8.861, 4.147, 23.507], [3.445, 3.244, 17.736], [7.117, 6.907, 21.74], [0.341, 3.42, 14.798], [10.578, 3.939, 19.424], [10.467, 0.569, 13.011], [1.867, 1.335, 23.555], [3.616, 0.189, 23.13], [1.84, 1.575, 17.905], [8.859, 6.591, 23.567], [9.178, 5.144, 18.654], [4.051, 6.935, 13.944], [7.423, 2.844, 17.83], [3.619, 9.433, 21.548], [7.113, 5.441, 23.136], [8.861, 2.777, 22.034], [5.36, 3.346, 19.695], [5.072, 9.519, 11.671], [3.652, 8.424, 17.953], [1.9, 2.904, 19.886], [7.112, 0.192, 23.134], [8.862, 8.027, 22.032], [1.774, 7.979, 16.355], [1.86, 4.143, 23.508], [8.867, 9.4, 23.5], [1.703, 2.378, 16.033], [10.508, 8.937, 16.155], [1.862, 8.024, 22.031], [8.786, 8.202, 19.902], [1.793, 0.232, 19.601], [1.578, 5.217, 18.848], [5.361, 1.34, 23.562], [5.362, 2.779, 22.034], [5.366, 8.025, 22.033], [1.857, 6.586, 23.561], [7.114, 9.437, 21.551], [0.108, 5.439, 23.137], [7.042, 9.732, 19.42], [8.844, 3.038, 20.058], [1.864, 2.777, 22.032], [3.61, 5.439, 23.139], [0.476, -0.015, 17.43], [8.861, 1.34, 23.561], [7.114, 4.185, 21.552], [0.157, 9.55, 19.423], [5.416, 0.429, 19.591], [6.842, 6.036, 19.036], [6.44, 5.933, 16.511], [0.938, 4.925, 15.789], [8.857, 7.798, 16.262], [3.548, 0.537, 17.767], [9.584, 3.842, 13.196], [5.321, 7.029, 17.924], [8.603, 7.009, 18.193], [4.764, 4.01, 15.218], [1.915, 8.189, 19.895], [3.524, 6.145, 16.617], [3.756, 9.909, 14.279], [2.93, 4.232, 15.951], [8.538, 1.108, 13.86], [5.827, 5.628, 14.696], [8.945, -0.137, 15.81], [9.271, 2.418, 15.602], [4.059, 2.122, 12.647], [7.139, 9.14, 15.875], [10.591, 7.909, 18.128], [5.054, 0.383, 13.116], [8.903, 9.115, 13.345], [5.375, 1.816, 17.831]]}, "run_times": ["melt and quench of 2 cells with the learned potential PET-MAD, 64 runs (167 atoms): 2,199 to 8,080 s each on 4 vCPUs (AMD EPYC, Intel Xeon).", "r²SCAN relaxation in VASP, 128 runs (167 atoms): 835 to 5,429 s each on 16 vCPUs (AMD EPYC, Intel Xeon).", "HSE06 single point in VASP, 4 runs (167 atoms): 1,705 to 3,071 s each on 16 vCPUs (AMD EPYC, Intel Xeon)."]}